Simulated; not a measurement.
{"step": "SiHCl3* → SiHCl2* + Cl*", "face": "NbSi₂(10-12)", "about": "Part of a network of reactions for the thermal atomic layer deposition of NbSi2 on itself. The slab was cut from the crystal at rev-vdW-DF2's lattice (a = 4.810, c = 6.607 Å), and is 7.6 Å thick, with its lowest 52% of atoms held and Si outermost. In rev-vdW-DF2 it had the lowest surface energy, by only 1 to 3%, of 24 endings of 6 low-index faces that aren't polar, each in its smallest cell, at chemical potentials midway between those of the film's equilibria with its two neighbouring solids. In rev-vdW-DF2's tests of this slab with Cl, CO and an adatom, a finer k-mesh than the energies' moved an energy of adsorption by up to 0.006 eV (0.5%), a wider cell (where the site was the same) by 0.01 eV (1.0%), and more held layers by 0.03 eV (2.5%), where the percentages are of those energies' mean size.", "method": "Plane-wave PAW DFT in our DFT code. rev-vdW-DF2 made the structures and vibrations, from starts that learned potentials proposed, and r²SCAN+rVV10, optB88-vdW and RPBE are single points on those structures. optB88-vdW is close kin to rev-vdW-DF2, so their agreement shows little, and RPBE has no dispersion, so it binds large fragments too weakly. A star marks what is adsorbed. Each fragment is alone in its cell on a clean face, where a film that grows is crowded and rough. Energies are electronic, with no zero-point energy unless they say so. The slab is Nb27Si60, with its lowest 45 atoms held, in a cell of 1.53 nm² by 25 Å, with a dipole correction. Its k-mesh is 2×2 shifted for structures and 3×3 shifted for energies, which are extrapolated from a Gaussian smearing of 0.2 eV. Each energy had a search for lower electronic states. rev-vdW-DF2's also tested for a magnet, and the other methods have spin only where it found one. Wavenumbers are with the slab held still, so by the reduced mass the stretch of a bond to one of its atoms is too low, by up to about half where that atom is much the lighter. Reactants and products are each at their lowest found, and apart, from runs that aren't among those timed here. For a metal complex that any cycle doses, a whole silane, H2, O2, O3 and N2O, that is only among the forms in which it lands from the gas. Free molecules and solids were relaxed in rev-vdW-DF2 too, in cells and meshes of their own, and each method has one cutoff for them and the slab. Atoms count as bonded within 1.22 times the sum of their covalent radii plus 0.1 Å, and hollows of different stacking aren't told apart.", "search": "The learned potential PET-MAD began 36 scans and 80 guesses with the bonds half made, and refined the lowest. Another learned potential climbed from 32 copies of the lowest tops. DFT tried 1 of the lowest paths, and a lower one may exist. Moves between sites and conformers are taken to be faster than the step. One calculator jumped between all these structures, which is the likely cause of any warning on its trajectory's energy.", "known_errors": ["Against 15 barriers of small molecules on Ru, Rh, Ir and NiAl, derived from measurements (three are those of functionals that match molecular beams, one of them RPBE), the mean absolute error was 0.41 eV (46% of the mean size) in rev-vdW-DF2, 0.50 (55%) in r²SCAN+rVV10, 0.35 (39%) in optB88-vdW and 0.16 (18%) in RPBE. On average rev-vdW-DF2 put the 7 from the gas 0.56 eV (77%) too low, the 5 splittings on the surface 0.29 eV (31%) too low and the 3 recombinations 0.28 eV (22%) too high. In rev-vdW-DF2, 29 differences between them of over 0.2 eV (0.87 on average) were 58% off, and 86% had the right sign. So rev-vdW-DF2 missed our pass mark (0.2 eV and 25%, with differences under 50% off and 85% right in sign). RPBE met it. Trends between faces are barely tested. No measured case had a halogen, a precursor or a large ligand, or was on Mo or a silicide.", "A random 162 steps were searched again on PET-MAD alone, about three times as hard and from another seed. In rev-vdW-DF2 its top was over 0.1 eV lower (about 14% of a typical barrier) in 24, and that much higher in 11. Only 10 of the lower ones were converged saddles that lead to the products, and those were at most 0.5 eV lower.", "As a test of the program alone, VASP made r²SCAN+rVV10 single points on the same structures for 1099 steps of smaller fragments without spin. Its barriers differed from our DFT code's by a mean 0.004 eV (0.6% of their mean size), and by at most 0.03."], "outcome": "On the lowest proposed path DFT couldn't converge this step's saddle, so the barrier is only an estimate, which may be too high or too low. The top is no stationary point: DFT relaxed it with its reacting coordinates held where PET-MAD's path was highest, and with springs on any other bond within the adsorbate that was about to part. Its distances from the slab were held too, as a first relaxation slid away from that point or was otherwise unsound. ", "reaction_energy_eV": {"rev-vdW-DF2": -1.12, "r²SCAN+rVV10": -1.18, "optB88-vdW": -0.98, "RPBE": -0.65, "range": "0.53 eV, 54% of their mean size (0.20 eV without RPBE)", "signs": "agree"}, "in_rev-vdW-DF2": {"apart": {"SiHCl3*": "no bond to the slab", "Cl*": "Cl to 1 Nb and 1 Si", "SiHCl2*": "Si to 1 Nb and 1 Si; H to 1 Nb"}, "at_the_top": {"bonds_to_the_slab_Å": {"Si2–Nb(s)": [3.24], "H3–Nb(s)": [2.01]}, "own_bonds_Å": {"Cl1–Si2": 2.05, "Si2–H3": 1.54, "Si2–Cl4": 2.06, "Si2–Cl5": 2.04}, "bader_charge_e": -0.14, "bader_charges_e": {"Cl1": -0.72, "Si2": 2.7, "H3": -0.66, "Cl4": -0.73, "Cl5": -0.74}, "work_function_eV": {"clean": 4.98, "with_it": 4.92}, "d_band_centre_of_the_bonded_atoms_when_clean_eV": 0.64, "largest_move_of_a_slab_atom_Å": 0.1, "wavenumbers_cm-1": "68i 28 30 31 89 103 163 171 198 376 442 547 567 990 1824", "structure_Å": "Cl1 0.00 0.00 3.92; Si2 1.13 -0.93 2.49; H3 0.22 -0.59 1.29; Cl4 1.07 -2.96 2.88; Cl5 3.04 -0.24 2.65; Nb(s) 0.58 -0.67 -0.69"}}, "notes": ["SiHCl3* is taken as it lands from the gas, with no full bond from its Si to the slab. A form with one may be much lower, and may be the one in which it lands on another face.", "In RPBE the reactant lies above the free molecule at this structure, so that method's rates here mean little."], "run_times": ["a search for a fragment's poses with the learned potential PET-MAD (92 atoms): 611 s on 16 vCPUs (AMD EPYC).", "a search for a step's saddles with the learned potential PET-MAD (92 atoms): 2,884 s on 16 vCPUs (AMD EPYC).", "rev-vdW-DF2 search for a saddle and its ends in our DFT code, with the learned potential PET-MAD choosing the steps (92 atoms): 733 s on 16 vCPUs (AMD EPYC).", "rev-vdW-DF2 relaxation of a slab in our DFT code (87 atoms): 33 s on 16 vCPUs (AMD EPYC).", "rev-vdW-DF2 single point on a slab in our DFT code, with a search for lower electronic states, 3 runs (87 to 92 atoms): 16 to 261 s each on 16 vCPUs (AMD EPYC).", "r²SCAN+rVV10 single point on a slab in our DFT code, with a search for lower electronic states, 2 runs (87 to 92 atoms): 89 to 180 s each on 16 vCPUs (AMD EPYC).", "optB88-vdW single point on a slab in our DFT code, with a search for lower electronic states, 2 runs (87 to 92 atoms): 48 to 63 s each on 16 vCPUs (AMD EPYC).", "RPBE single point on a slab in our DFT code, with a search for lower electronic states, 2 runs (87 to 92 atoms): 24 to 48 s each on 16 vCPUs (AMD EPYC).", "searches for saddles and their ends with a learned potential, and not DFT (92 atoms): 13 s on one shared H100.", "rev-vdW-DF2 relaxation of a held top in our DFT code, with the learned potential PET-MAD choosing the steps (92 atoms): 106 s on 16 vCPUs (AMD EPYC).", "rev-vdW-DF2 force constants of an adsorbate by finite differences in our DFT code (92 atoms): 553 s on 16 vCPUs (AMD EPYC)."]}